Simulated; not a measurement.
{"formula": "KLiRuF6", "space_group": "P312", "property": "magnetic ordering temperature, exchange couplings and magnons", "method": {"name": "r²SCAN fit to collinear orders' energies, with a classical Monte Carlo", "program": "The DFT code and UppASD 6.0.2", "known_error": "On insulators in our tests, it came within a quarter of the measured ordering temperature for 8 of 17, and was mostly too high."}, "notes": ["These values belong to the calculated collinear order, which may well not be the real one, and another order would have others.", "The couplings are from the energies of collinear orders, with the relaxed crystal held. 16 runs were made, in cells of up to 36 atoms. The k-meshes have 36 to 80 points.", "The Curie–Weiss temperature is much rougher than an ordering temperature, and can have the wrong sign where couplings compete.", "With the same couplings, quantum spins S would have mean-field and Curie–Weiss temperatures (S + 1)/S times as large as these classical ones.", "The remaining notes are on the crystal's structure and ground state.", "r²SCAN can choose the wrong magnetic order, or give one to a crystal that really has none."], "caution": "Some of these results are doubtful; see the notes after them.", "structure": {"cell": {"a": 5.243, "c": 5.748}, "sites": [["K", "1a", 0, 0, 0], ["Li", "1d", "1/3", "2/3", 0.5], ["Ru", "1f", "2/3", "1/3", 0.5], ["F", "6l", 0.373, 0.014, 0.6844]], "relaxed_in": "r²SCAN", "starting_structure": "a calculated one from the Alexandria database"}, "values": {"curie_temperature_K": null}, "ground_state": {"method": "r²SCAN", "program": "dft", "energy_above_hull_meV_per_atom": 20, "magnetic_order": "ferromagnetic", "kind_of_order_is_decided_in_this_method": false}, "notes_on_the_results": {"notes": ["The fit is too poor for any of the figures below to be given as a value. Such a misfit comes from couplings of more than two spins, from orbitals that are filled differently in different orders, or from longer couplings than could be fitted.", "They are fitted to E = −Σ J e·e over pairs of unit vectors, so a positive J favours parallel spins. There are 5 couplings, out to 9.1 Å, which take in those of longer bonds. Of the couplings, 3 are too small to tell from none, and taken as none. The fit misses the energies by 19 meV per spin, where those energies span 75 meV per spin. The spins are Ru 2.0 μB, by the orders' net moments.", "The chief couplings in meV, each with the first atom's number of such neighbours: Ru–Ru −23.8 (2 at 5.75 Å), +11.1 (6 at 7.78 Å).", "All of one atom's couplings add up to: Ru +19.1 meV.", "Cooled in UppASD, the model ends in a spiral with a period of about 6.9 Å, 40 meV per spin below this order. That gain is 80.8% of the cooled state's energy. In that state the Ru–Ru pairs at 5.75 Å that are parallel in this order have a mean cosine of −0.81, and the Ru–Ru pairs at 7.78 Å that are parallel in this order have a mean cosine of +0.91.", "In a classical Monte Carlo (UppASD) the cooled state orders at 262 K, against 383 K in mean field. That state isn't the collinear order that was calculated. The Curie–Weiss temperature is +74 K for these classical spins.", "The remaining notes are on the crystal's structure and ground state.", "The magnetic order is undecided, since the lowest states are too close to rank with confidence.", "Without a U, the gap in r²SCAN of a compound with moments on an open d shell can be several times too narrow.", "The ground state leaves out spin–orbit coupling, which is strong on Ru, and can change or remove the moments, and with them the order and any gap."]}, "run_times": {"this_property": ["r²SCAN single point, 14 runs (spin-polarised): from 17 s (18 atoms, 72 k-points) to 88 s (36 atoms, 45 k-points) on 16 vCPUs (Intel Xeon), summing to 9.9 min.", "r²SCAN single point, 2 runs (18 atoms, 75 k-points, spin-polarised): 34 to 40 s each on 4 vCPUs (Intel Xeon).", "UppASD, classical Heisenberg Monte Carlo temperature scan with the model's ground state (1 spin and 4 couplings per cell, supercells of some thousands of spins): 18 s on 16 vCPUs (Intel Xeon).", "Together these used 2.8 vCPU-hours."]}}